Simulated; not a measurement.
{"formula": "RbCrP2O7", "space_group": "P2_1/c", "property": "band gap", "method": {"name": "HSE06, without phonons or spin–orbit coupling", "program": "dft", "known_error": "In our tests on 44 magnetic insulators of 3d metals, HSE06 missed the measured gap, mostly an edge of absorption, by 0.7 eV on average, and was usually too wide."}, "notes": ["HSE06's band edges were sought on its k-mesh, at points where the ground state's bands lie at or near their edges, and where its own levels pointed to a narrower gap. So a place that symmetry doesn't fix is usually taken from those bands, and is only rough.", "Excitations within a partly filled d shell can absorb light far below this gap.", "Coordinates of k are in the reciprocal axes of the conventional cell.", "The remaining notes are on the crystal's structure and ground state.", "r²SCAN+U can choose the wrong magnetic order, or give one to a crystal that really has none."], "structure": {"cell": {"a": 7.485, "b": 9.921, "c": 8.255, "beta": 106}, "sites": [["Rb", "4e", 0.185, 0.1864, 0.0506], ["Cr", "4e", 0.2373, 0.6005, 0.2608], ["P", "4e", 0.1309, 0.5964, 0.8327], ["P", "4e", 0.4339, 0.6328, 0.6887], ["O", "4e", 0.009, 0.5014, 0.2747], ["O", "4e", 0.0866, 0.7372, 0.758], ["O", "4e", 0.1454, 0.5898, 0.0166], ["O", "4e", 0.3189, 0.6037, 0.5111], ["O", "4e", 0.3299, 0.5537, 0.8089], ["O", "4e", 0.3706, 0.0757, 0.7663], ["O", "4e", 0.4439, 0.7188, 0.2402]], "relaxed_in": "r²SCAN+U (U = 1 eV on Cr)", "starting_structure": "a measured one from the Crystallography Open Database"}, "values": {"band_gap_eV": 5.03, "gap_type": "indirect, but nearly direct", "valence_top_at": "zone-boundary point k = (0.5, 0.5, −0.5)", "conduction_bottom_at": "zone-boundary point k = (0, 0, 0.5)", "least_direct_gap_eV": 5.04, "least_direct_gap_at": "near k = (0.02, 0, −0.31)", "sizes_of_the_largest_moments_within_atomic_spheres_μB": {"Cr": 2.44}}, "ground_state": {"method": "r²SCAN+U", "program": "dft", "energy_above_hull_meV_per_atom": 0, "band_gap_eV": 3.46, "magnetic_order": "antiferromagnetic"}, "run_times": {"this_property": ["HSE06 single point with band energies (44 atoms, 12 k-points, bands at 7 k-points, spin-polarised): 2.2 min on 16 vCPUs (AMD EPYC)."]}}